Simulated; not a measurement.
{"formula": "LiO2", "space_group": "P2_1/c", "property": "orbital make-up of the electronic states", "method": {"name": "r²SCAN, with Löwdin's projections of the states", "program": "our DFT code", "known_error": "In our tests on 61 crystals, our DFT code and VASP agreed within 0.05 eV on a centre and 1 point on a share nine times in ten, but another choice of orbitals often changes a share by 10 to 60% of itself, and typically moves a centre by 0.1 eV, or by 0.3 for an early metal's d and 0.7 for a metal's p."}, "notes": ["Our DFT code projects the states on free atoms' orbitals, made orthogonal by Löwdin's method, and our own script averages over energy, so counts and shares are approximate.", "A shell's centre is the mean energy of the middle 80% of its filled states, over all its element's atoms, and its marks are the means around their 10% and 90% points. Its count includes its share of the bonds, so a formally empty shell has one too.", "What a shell has below the lowest energy that is counted, as in the 2s bands of N, O and F, is left out, so its count can be short.", "Energies are from the Fermi level, and states are counted down to −12 eV. A shell may have gaps between its marks, so its centre is a mean and needn't be a level. Weight in a distant band can pull a mark far out, and the centre too.", "Densities of states are of both spins, and are converged to about 5%, except beside narrow peaks and in dips. Those at the Fermi level are averaged over about 0.1 eV, so beside a steep edge they take in its tail.", "The rest of the states lies in shells that aren't named, such as most elements' outer s, or in no orbital, as between the atoms. Most metals' empty p shells aren't projected on, so their neighbours' counts and shares take in part of that weight.", "The remaining notes are on the crystal's structure and ground state.", "r²SCAN can give a metal moments that are too large, or that the real one lacks, and can choose the wrong order."], "caution": "The crystal's structure or ground state is in some doubt; see the notes after the results.", "values": {"filled_shells": {"O 2p": {"electrons_per_atom": 4.3, "centre_eV": -4.79, "lower_mark_eV": -7.6, "upper_mark_eV": -0.8}}, "states_at_the_fermi_level_per_eV_per_atom": 0.083, "mean_states_per_eV_per_atom_in_ranges_from_the_fermi_level": {"−1.5 to 0 eV": 0.44, "−0.3 to 0 eV": 0.21, "0 to 0.3 eV": 0.17, "0 to 1.5 eV": 0.22}, "shares_at_the_fermi_level_percent": {"O 2p": 97, "the rest": 3}, "states_at_the_fermi_level_per_eV_per_atom_of_its_element": {"O 2p": 0.12}}, "structure": {"cell": {"a": 4.549, "b": 4.818, "c": 6.292, "beta": 114.83}, "sites": [["Li", "4e", 0.2154, 0.1865, 0.2039], ["O", "4e", 0.0945, 0.7232, 0.6543], ["O", "4e", 0.3242, 0.5873, 0.2002]], "relaxed_in": "r²SCAN", "starting_structure": "a guess, made by putting other elements into another crystal's structure, and relaxing or resizing it with learned potentials"}, "ground_state": {"method": "r²SCAN", "program": "our DFT code", "energy_above_hull_meV_per_atom": 78, "magnetic_order": "ferromagnetic", "kind_of_order_is_decided_in_this_method": false}, "notes_on_the_results": {"notes": ["Within 1.5 eV of the Fermi level the density of states, per eV and atom and averaged over about 0.1 eV, is highest (0.74) at −0.95 eV. It stays above half of that from −1.53 to −0.68 eV, which reaches beyond those 1.5 eV. Within 1.5 eV of the Fermi level it is lowest (0.000) at the upper end of that range.", "The remaining notes are on the crystal's structure and ground state.", "The crystal's relaxation moved far from the starting structure.", "Another structure of this formula, one from the Materials Project in space group Pnnm, lies 38 meV per atom below the crystal.", "The magnetic order is undecided, since the lowest states are too close to rank with confidence.", "The gap depends on the order: in r²SCAN and on the same k-points, another state, with opposed spins and no net moment, has a gap of 0.31 eV.", "The crystal's O₂ or O₃ groups have unpaired electrons, which r²SCAN spreads into a band. The superoxides of K, Rb and Cs are really insulators (Kováčik et al., 2012, arXiv:1206.1423), and this crystal may well be one too."]}, "run_times": {"this_property": ["Our DFT code, r²SCAN single point with density of states (12 atoms, 384 k-points, 2,520-point k-mesh for the density of states, spin-polarised): 43 s on 16 vCPUs (Intel Xeon)."]}}